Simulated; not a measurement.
{"formula": "SnTe", "space_group": "Pnma", "property": "point defect", "of": {"defect": "In on Sn's site"}, "method": {"name": "DD-RSH-CAM supercell at one k-point, with the atoms held where r²SCAN+rVV10 left them after a search in PBEsol, and corrected for its size", "program": "VASP 6.6.1, with our DFT code for the band gap and the permittivities, and pydefect 0.10.1 for the correction", "known_error": "Seventeen donors' levels were 0.19 eV from measured ones on average, but the six deeper than 0.1 eV were 0.4 off and the worst 1.7."}, "notes": ["Charges from +1 to −1 were calculated, in a supercell of 48 atoms whose images lie 9.5 Å apart. There, at one mean-value k-point, away from Γ, VASP relaxed nine defect structures with PBEsol, and then, with r²SCAN+rVV10, the best at each charge that the defect held. A relaxation stops, often at its first step in the second functional, once it is predicted to gain under 4 meV more in the first or 8 meV in the second, and that gain is counted. One that runs out of steps may have up to 50 meV left. The size correction (after Kumagai and Oba) uses a static permittivity of 26 to 54 by axis.", "Only the nearest neighbours are listed, so longer bonds may be left out.", "A shallow level's depth isn't the hybrid's own, since the model takes its mass and permittivity from the study in r²SCAN."], "caution": "The crystal's structure or ground state is in some doubt; see the notes after the results.", "values": {"host_band_gap_eV": 0.35, "stable_charges": [0, -1], "transition_levels": [{"charges": "0/-1", "above_valence_band_eV": 0.0, "below_conduction_band_eV": 0.35, "kind": "shallow acceptor"}]}, "structure": {"cell": {"a": 12.256, "b": 4.429, "c": 4.748}, "sites": [["Sn", "4c", 0.12, 0.25, 0.0922], ["Te", "4c", 0.358, 0.25, 0.0112]], "relaxed_in": "r²SCAN+rVV10", "starting_structure": "a calculated one from the Open Quantum Materials Database"}, "ground_state": {"method": "r²SCAN+rVV10", "program": "our DFT code", "energy_above_hull_meV_per_atom": 13, "magnetic_order": "none"}, "notes_on_the_results": {"notes": ["VASP then ran DD-RSH-CAM on three of the defect's structures and on the perfect cell, with the atoms held. Those are the states that were stable in r²SCAN or might become so, and the hybrid hasn't tested any other charge. The valence-band top is the perfect cell's highest level, moved by r²SCAN's step from its k-point to the true top, and the gap of 0.4 eV is DD-RSH-CAM's by our DFT code. These values leave out spin–orbit coupling, which narrows the ground state's gap by 0.08 eV. DD-RSH-CAM's share of exact exchange falls from 100% at short range to 5% at long range, which is the inverse of the crystal's electronic permittivity, and is half way between at 0.4 Å.", "As the Fermi level rises through the gap, the defect's charge goes from 0 to −1. (0/−1) is shallow: no deeper state of its hole was found, and a hydrogen-like model with a calculated band mass of 0.25 free-electron masses binds it by under 0.01 eV. No positive state was found to be stable in the gap (though the crossing (+1/−1) lies only 0.04 eV inside the valence band).", "Counting from the valence-band top, the study from r²SCAN+rVV10's energies, in HSE06's gap of 0.5 eV, has (0/−1) shallow, under 0.01 eV from the valence-band top by a hydrogen-like model.", "At a charge of −1, it has 6 Te at 3.13 to 3.68 Å and 2 Sn at 3.54 Å, where Sn had 6 Te at 2.94 to 3.72 Å.", "The remaining notes are on the crystal's structure and ground state.", "The crystal lies 13 meV per atom above another structure of this formula, a measured one (COD 4031692) in space group Fm-3m.", "In r²SCAN+rVV10, a gap as narrow as this crystal's is often half the real one, or less."]}, "run_times": {"this_property": ["Our DFT code, r²SCAN DFPT permittivity and Born charges with their ground state (8 atoms, 168 k-points, further k-points of its own for the field's response): 66 s on 16 vCPUs (AMD EPYC).", "Our DFT code, RPA@r²SCAN dielectric matrix at one q-point with its ground state (8 atoms, 4 k-points, 1,075 empty bands, 150 eV screening cutoff): 25 s on 16 vCPUs (AMD EPYC).", "Our DFT code, DD-RSH-CAM single point (8 atoms, 72 k-points): 2.4 min on 16 vCPUs (AMD EPYC).", "Our DFT code, DD-RSH-CAM's screened stand-in single point with band energies, 3 runs (8 atoms, 72 k-points): from 3.5 min (bands at 8 k-points) to 4.2 min (bands at 10 k-points) on 16 vCPUs (AMD EPYC), summing to 11 min.", "Our DFT code, r²SCAN single point, 2 runs (8 atoms): 8 s (40 k-points) and 15 s (168 k-points) on 4 vCPUs (AMD EPYC).", "Our DFT code, r²SCAN single point with band energies (8 atoms, 100 k-points, bands at 121 k-points): 8 s on 16 vCPUs (AMD EPYC).", "Our DFT code, r²SCAN single point with band energies, 4 runs (8 atoms): from 10 s (72 k-points, bands at 4 k-points) to 14 s (100 k-points, bands at 10 k-points) on 4 vCPUs, summing to 48 s.", "Our DFT code, HSE06 single point with band energies (8 atoms, 72 k-points, bands at 8 k-points): 3.0 min on 16 vCPUs (AMD EPYC).", "Our DFT code, r²SCAN DFPT Γ-point phonons, permittivity and Born charges with their ground state (8 atoms, 168 k-points, further k-points of its own for the field's response): 1.7 min on 16 vCPUs (AMD EPYC).", "pydefect, finite-size charge corrections, 10 runs: 2 to 4 s each on 4 vCPUs, summing to 27 s.", "Its runs, timed or not, include those on the perfect crystal, and the semilocal search for the defect's structures."]}}